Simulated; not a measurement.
{"formula": "MgZn7Se8", "space_group": "F-43m", "property": "a dopant's or impurity's charge states, levels and formation energy", "of": {"defect": "Be on Zn's site", "site": ["Zn", "24g", 0.0001, 0.25, 0.25]}, "series": ["Guests on Zn's site in MgZn7Se8 (F-43m)", "Be on Zn's site in different crystals"], "results": {"r²SCAN": {"method": {"name": "r²SCAN supercell at one k-point, searched from several starting structures in PBEsol, corrected for its size, and set against HSE06's band edges, with the energies of the states that are stable or nearly so from a larger supercell of 128 atoms", "program": "VASP 6.6.1 for the supercells and the alignment of the band edges, and our DFT code for the host's permittivities, gap in HSE06 and competing phases, with our own scripts for the search, the relaxations and the size correction", "known_error": "As it's run here, against 16 measured levels of s and p elements on a site (12 in Si or Ge), this method was 0.09 eV off on average, or 7% of the gap (34% at worst), where guessing mid-gap is 31% off. That passed our mark. It gave no value for 2 more. The tests of the method as it's run here weren't blind: the calculation, and our rules for which values count, were refined after results on those cases had been seen, though nothing was fitted to them. Formation energies were checked only for 8 interstitial 3d metals in Si, and were 0.43 eV (16%) from measured ones on average, and mostly too low.", "formation_energies": "They are VASP's, all raised by 0.04 eV, which is our DFT code's difference from it on single points at a charge of 0, each with its own elements. That is because VASP's PAW files here are lighter."}, "values": {"host_band_gap_in_HSE06_eV": 2.5, "stable_charges": [0], "transition_levels": [], "formation_energy_with_fermi_level_at_valence_band_top_eV": {"+2": 0.98, "0": 0.22}, "formation_energy_with_fermi_level_in_mid_gap_eV": 0.22, "growth_for_these_energies": {"favours_the_defect": "most", "chemical_potentials_from_elements_at_0_K_eV": {"Be": -0.17, "Zn": 0.0}, "in_equilibrium_with": ["the phases into which the crystal would decompose, in its place", "solid ZnSe from the Materials Project", "solid BeSe from the Materials Project"]}}, "bader_charges": {"method": "Bader's partition of r²SCAN's density in our DFT code, on VASP's structures and spins, in units of e. They are usually much smaller than formal charges.", "by_the_cell's_charge": {"0": {"guest": 1.64, "atom_that_it_replaces": 0.84, "nearest_neighbours": [{"element": "Se", "count": 4, "mean_charge": -1.14, "in_the_perfect_crystal": -0.94}]}}}, "second_code": {"method": "Our DFT code repeated the stable states in r²SCAN as single points on VASP's structures and spins, with its own PAW files and its own energies of the elements. It then searched each for a lower electronic state, with the spin free and the atoms held. The structures, the band edges, any change in a larger supercell and any hydrogen-like estimate are taken from the first calculation, so those aren't checked.", "formation_energy_from_the_elements_in_mid_gap": {"VASP_eV": 0.01, "dft_eV": 0.05}, "search_by_charge": {"0": "It found no state more than 0.05 eV lower."}}}, "HSE06": {"method": {"name": "HSE06 supercell at one k-point, with the atoms relaxed from where r²SCAN left them after a search in PBEsol, and corrected for its size, with r²SCAN's changes of energy in a larger supercell of 128 atoms", "program": "Our DFT code, after the semilocal runs in VASP 6.6.1, with our own scripts for the search, the relaxations and the size correction", "known_error": "As it's run here, against 18 measured levels of s and p elements on a site (13 in Si or Ge), this method was 0.08 eV off on average, or 9% of the gap (36% at worst), and mostly too high, where guessing mid-gap is 32% off. That passed our mark. The tests of the method as it's run here weren't blind: the calculation, and our rules for which values count, were refined after results on those cases had been seen, though nothing was fitted to them."}, "values": {"host_band_gap_eV": 2.5, "stable_charges": [0], "transition_levels": []}}, "DD-RSH-CAM": {"method": {"name": "DD-RSH-CAM supercell at one k-point, with the atoms relaxed from where r²SCAN left them after a search in PBEsol, and corrected for its size, with r²SCAN's changes of energy in a larger supercell of 128 atoms", "program": "Our DFT code, after the semilocal runs in VASP 6.6.1, with our own scripts for the search, the relaxations and the size correction", "known_error": "As it's run here, against 16 measured levels of s and p elements on a site (13 in Si or Ge), this method was 0.10 eV off on average, or 10% of the gap (42% at worst), and mostly too high, where guessing mid-gap is 31% off. That passed our mark. It gave no value for 2 more. The tests of the method as it's run here weren't blind: the calculation, and our rules for which values count, were refined after results on those cases had been seen, though nothing was fitted to them."}, "values": {"host_band_gap_eV": 3.2, "stable_charges": [0], "transition_levels": []}}}, "agreement": "The functionals r²SCAN, HSE06 and DD-RSH-CAM agree that this defect stays neutral, with no donor or acceptor level. These results aren't independent: the hybrids start from r²SCAN's structures and spins, or from each other's, and try no other charge, and r²SCAN takes HSE06's band edges.", "formation_energy_from_the_elements_in_mid_gap": {"about": "The guest comes from its element at 0 K, and any atom that it replaces returns to its own, so no compound limits their chemical potentials. The Fermi level is in the middle of HSE06's gap, and each method has its own lowest charge there. The elements have r²SCAN's structures and magnetic orders in each method, but for weak moments and moves worth under 0.05 eV, and any change that r²SCAN found in a larger supercell is added in each. Unless it's noted otherwise, the r²SCAN and rev-vdW-DF2 values are VASP's, shifted by our DFT code's difference from it on single points in r²SCAN. The HSE06 value comes from the same code and supercells as its levels, with no dispersion forces. The rev-vdW-DF2 value comes from single points in VASP on r²SCAN's structures and spins, at each charge within 0.5 eV of the lowest in r²SCAN. HSE06's and rev-vdW-DF2's formation energies haven't been checked against measurements.", "r²SCAN": {"program": "VASP, shifted towards our DFT code", "charge": 0, "energy_eV": 0.05}, "HSE06": {"program": "our DFT code", "charge": 0, "energy_eV": 0.06, "by_charge_with_fermi_level_at_valence_band_top_eV": {"0": 0.06}}, "rev-vdW-DF2": {"program": "VASP, shifted towards our DFT code", "charge": 0, "energy_eV": -0.13}, "agreement": {"on_the_sign": "too near zero to tell", "spread_eV": 0.19}}, "explaining_quantities": {"about": "These are for the first supercell, and the charges that came out stable, except those whose energy is only an estimate. Each functional relaxes from the last one's structure, and stops once it's predicted to gain under 8 meV more (16 in r²SCAN, after its first step), so distances may be a few hundredths of an Å off its own minimum, or still the last one's. One k-point can split bonds that should be equal, by as much as 6% for a soft centre in a narrow gap, and so a splitting of that size doesn't show a real distortion. A guest's move off its site may be false too. Orbitals are Kohn–Sham ones at the supercell's one k-point, which misses the band edges, and count from that functional's own valence-band top with no correction for the cell's charge, so they aren't transition levels. The nearest atoms needn't all be bonded.", "host_band_edges_on_r²SCAN's_structure_with_the_mean_potentials_aligned": {"r²SCAN": {"valence_band_top_eV": 0.0, "conduction_band_bottom_eV": 1.95}, "HSE06": {"valence_band_top_eV": -0.34, "conduction_band_bottom_eV": 2.16}}, "host_static_permittivity_in_r²SCAN_principal_values": [9.2, 9.2, 9.2], "r²SCAN": {"moments_and_shares": "within VASP's atomic spheres", "nearest_atoms_of_the_replaced_atom_Å": {"Se": [2.45, 2.45, 2.47, 2.47]}, "by_charge": {"0": {"no_atom_moved_in_this_functional": true, "nearest_atoms_Å": {"Se": [2.27, 2.27, 2.3, 2.31]}, "guest_off_its_site_Å": 0.02, "largest_move_of_a_host_atom_Å": 0.18, "the_cell's_moment_μB": 0, "highest_filled_orbital": {"eV": -0.13, "percent_on_the_guest": 0}, "lowest_empty_orbital": {"eV": 2.79, "percent_on_the_guest": 0}}}}, "HSE06": {"moments_and_shares": "Hirshfeld's and Voronoi's, in our DFT code", "nearest_atoms_of_the_replaced_atom_Å": {"Se": [2.45, 2.45, 2.47, 2.47]}, "by_charge": {"0": {"nearest_atoms_Å": {"Se": [2.26, 2.26, 2.29, 2.3]}, "guest_off_its_site_Å": 0.02, "largest_move_of_a_host_atom_Å": 0.19, "the_cell's_moment_μB": 0, "highest_filled_orbital": {"eV": -0.14, "percent_on_the_guest": 0}, "lowest_empty_orbital": {"eV": 3.36, "percent_on_the_guest": 1}}}}, "DD-RSH-CAM": {"moments_and_shares": "Hirshfeld's and Voronoi's, in our DFT code", "nearest_atoms_of_the_replaced_atom_Å": {"Se": [2.46, 2.46, 2.47, 2.47]}, "by_charge": {"0": {"nearest_atoms_Å": {"Se": [2.25, 2.25, 2.28, 2.28]}, "guest_off_its_site_Å": 0.02, "largest_move_of_a_host_atom_Å": 0.2, "the_cell's_moment_μB": 0, "highest_filled_orbital": {"eV": -0.13, "percent_on_the_guest": 0}, "lowest_empty_orbital": {"eV": 4.05, "percent_on_the_guest": 1}}}}}, "structure": {"host": {"relaxed_in": "r²SCAN", "relaxed_by": "our DFT code", "cell": {"a": 11.404}, "sites": [["Mg", "4a", 0, 0, 0], ["Zn", "4b", 0.5, 0.5, 0.5], ["Zn", "24g", 0.0001, 0.25, 0.25], ["Se", "16e", 0.128, 0.128, 0.128], ["Se", "16e", 0.6251, 0.6251, 0.6251]], "starting_structure": "an ordered model of a disordered alloy, made by putting other elements into a structure from the Materials Project or the Crystallography Open Database and relaxing it with the learned potential PET-OMat"}, "defect_in_r²SCAN": {"supercell_vectors_Å": [[0.0, 11.404, 0.0], [-11.404, 0.0, 0.0], [0.0, 0.0, 11.404]], "the_16_nearest_atoms_from_the_guest_by_charge_Å": {"0": [["Se", 1.33, 1.29, 1.31], ["Se", 1.33, -1.31, -1.29], ["Se", -1.34, -1.33, 1.32], ["Se", -1.35, 1.32, -1.33], ["Zn", 2.79, 2.8, 0.01], ["Zn", 2.79, -0.01, -2.81], ["Zn", 2.79, -0.01, 2.82], ["Zn", 2.79, -2.82, 0.01], ["Zn", -0.03, 2.81, -2.81], ["Zn", -0.02, -2.82, 2.82], ["Zn", -2.84, 2.81, 0.01], ["Mg", -0.01, 2.82, 2.83], ["Zn", -2.84, -0.01, -2.81], ["Zn", -2.83, 0.0, 2.82], ["Mg", -0.01, -2.83, -2.82], ["Zn", -2.83, -2.82, 0.0]]}}}, "notes": {"on all the methods": ["Charges from +2 to −2 were calculated, in a supercell of 64 atoms whose images lie 11.4 Å apart. There, at one mean-value k-point, away from Γ, VASP relaxed 39 defect structures with PBEsol, and then, with r²SCAN, the best at each charge that the defect held. A relaxation stops, often at its first step in the second functional, once it is predicted to gain under 4 meV more in the first or 8 meV in the second (16 after its first step), and that gain is counted. One that runs out of steps may have up to 50 meV left. The size correction (after Kumagai and Oba) uses a static permittivity of 9.2. Of the structures in PBEsol, 4 began from random distortions on the reported site, at a charge of 0. Where PBEsol left other forms near the best there, the lowest few were relaxed in r²SCAN too. Last, one in PBEsol began from the best structure of a nearby charge. That stage found no clearly lower state that is counted. Each of two sites of Zn had its own search through the charges. The numbers here are for the site Zn2, on which the defect costs least in r²SCAN, to within 0.1 eV, in mid-gap.", "The levels on the other site are only for information, and are from r²SCAN's energies in the first supercell, counted from HSE06's valence-band top. On Zn1 it costs 0.06 eV more in mid-gap, and has no level in the gap.", "An electron that might trap itself beside it wasn't sought.", "Only the nearest neighbours are listed, so longer bonds may be left out.", "An element's sites are numbered in the order in which the structure lists them.", "Every value leaves out spin–orbit coupling, which in r²SCAN narrows the host's gap by 0.12 eV (6%).", "The host was relaxed with its symmetry kept. On a coarser k-mesh that both codes took, VASP's gap with the supercell's PAW files differs from our DFT code's in HSE06 by −0.019 eV (−0.7%), and in DD-RSH-CAM by −0.023 eV (−0.7%).", "DD-RSH-CAM's share of exact exchange comes from the electronic permittivity in r²SCAN, and wasn't made self-consistent. Fitted to the screening in the random-phase approximation on r²SCAN's bands, its inverse range is 1.22 Å⁻¹.", "The search can still miss a lower structure. In 91 settled defects of a random sample, twelve further random starting structures at each charge that they held lowered the least energy at some Fermi level by over 0.1 eV in 11, in r²SCAN's first supercell. The median of those falls was 0.4 eV (17% of the gap), and the largest 1.9 eV. Counting unstable charges too, 27 of 424 states fell by over 0.1 eV. This record's values include no such further random structures.", "To scale any error here, 0.1 eV is 4% of this crystal's gap in HSE06. The tests and other runs of ours that the methods' notes cite mostly used earlier builds of the programs."], "on r²SCAN": ["Aligned by the mean electrostatic potential, HSE06's valence-band top lies 0.34 eV below r²SCAN's, and its conduction-band bottom 0.20 eV above r²SCAN's, whose gap is 1.95 eV with the supercell's settings. Unless it is said below, a deep level stays put while those edges move, so its depth changes by that edge's shift.", "With r²SCAN, VASP also relaxed the states that are stable or nearly so in a larger supercell, of 128 atoms whose images lie 16.1 Å apart, and corrected them likewise. That changed their energies by +0.02 eV at 0. The results include those changes, while the structures are the first cell's. Any other charge takes the change of the nearest one that was repeated. Counting from the valence-band top, the first cell alone gave no level in the gap.", "The defect is neutral at every Fermi level, with no level in the gap. No positive state was found to be stable in the gap (though the crossing (+2/0) lies only 0.38 eV inside the valence band).", "At a charge of 0, it has 4 Se at 2.27 to 2.31 Å, where Zn had 4 Se at 2.46 Å.", "At a charge of +2 it or the atoms near it can rearrange, but the best such structure that was found misses being stable by 0.76 eV where it comes nearest: it has 4 Se at 2.18 to 2.33 Å, where Zn had 4 Se at 2.46 Å, and lies 0.4 Å off the site, and 2 Se atoms have moved 0.8 Å off their sites, and two Se have formed a bond of 2.42 Å.", "These energies put the crystal 8 meV per atom above its competing phases of other formulas, which is within the functional's error, so it is taken as level with them, which narrows the chemical potentials' range or fixes them.", "HSE06 often makes so wide a gap too narrow, by a few tenths of an eV or, in the widest, by over 2 eV, so levels may lie further from one edge or both than is given, and one just inside the true gap may be missed. The edges' error also passes into the formation energies of charged states, and of those with a shallow or localised carrier.", "The chemical potentials rest on energies at 0 K in r²SCAN, by our DFT code, of the elements, the host and any competing phases, each relaxed within its symmetry and searched for lower magnetic states in small cells. Those phases were picked from lists of known and predicted crystals by earlier calculations and learned potentials' estimates, so one may have been missed. Unmeasured cells that seem to be only the host with a little of the guest weren't counted.", "The formation energy depends only on the difference between the two chemical potentials, and other pairs may give the same."], "on HSE06": ["Our DFT code then relaxed the perfect cell and two of the defect's structures in HSE06, on the same lattice. The perfect cell's atoms hardly moved. The valence-band top and the gap of 2.50 eV are HSE06's by our DFT code for the crystal's own cell, whose atoms were relaxed likewise, but on a k-mesh and with its symmetry kept. That hardly changed the gap.", "At each structure's end our DFT code searched for a lower electronic state, with the net spin free. The atoms were held in that search, so it can miss a state that is lower only once they have moved. For the states that count it found none more than 0.03 eV lower.", "With r²SCAN, VASP also relaxed the states that are stable or nearly so in a larger supercell, of 128 atoms whose images lie 16.1 Å apart, and corrected them likewise. That changed their energies by +0.02 eV at 0. HSE06 wasn't run in that cell, and its energies at those charges are given the same changes. Any other charge takes the change of the nearest one that was repeated.", "The defect is neutral at every Fermi level, with no level found in the gap. No positive state was found to be stable in the gap (though the crossing (+2/0) lies only 0.32 eV inside the valence band). No negative state was found to be stable in the gap.", "Counting from the valence-band top, the study from r²SCAN's energies, in the same gap, has no level in the gap.", "At a charge of 0, it has 4 Se at 2.26 to 2.30 Å, where Zn had 4 Se at 2.46 Å.", "At a charge of +2 it can rearrange, but the best such structure that was found misses being stable by 0.63 eV where it comes nearest: it has 4 Se at 2.16 to 2.31 Å, where Zn had 4 Se at 2.46 Å, and lies 0.4 Å off the site, and 2 Se atoms have moved 0.8 Å off their sites, and two Se have formed a bond of 2.39 Å.", "The defect's own relaxation in HSE06 gained 0.02 eV at +2 and 0.00 eV at 0.", "HSE06 often makes so wide a gap too narrow, by a few tenths of an eV or, in the widest, by over 2 eV, so levels may lie further from one edge or both than is given, and one just inside the true gap may be missed."], "on DD-RSH-CAM": ["Our DFT code then relaxed the perfect cell and two of the defect's structures in DD-RSH-CAM, on the same lattice. The perfect cell's atoms moved by up to 0.01 Å, which gained 0.02 eV, and the defect's structures were given the same moves beforehand. The valence-band top and the gap of 3.20 eV are DD-RSH-CAM's by our DFT code for the crystal's own cell, whose atoms were relaxed likewise, but on a k-mesh and with its symmetry kept. That hardly changed the gap. DD-RSH-CAM's share of exact exchange falls from 100% at short range to 16% at long range, which is the inverse of the crystal's electronic permittivity, and is half way between at 0.4 Å.", "At each structure's end our DFT code searched for a lower electronic state, with the net spin free. The atoms were held in that search, so it can miss a state that is lower only once they have moved. For the states that count it found none more than 0.03 eV lower.", "With r²SCAN, VASP also relaxed the states that are stable or nearly so in a larger supercell, of 128 atoms whose images lie 16.1 Å apart, and corrected them likewise. That changed their energies by +0.02 eV at 0. DD-RSH-CAM wasn't run in that cell, and its energies at those charges are given the same changes. Any other charge takes the change of the nearest one that was repeated.", "The defect is neutral at every Fermi level, with no level found in the gap. No positive state was found to be stable in the gap (though the crossing (+2/0) lies only 0.07 eV inside the valence band). No negative state was found to be stable in the gap.", "Counting from the valence-band top, the study from r²SCAN's energies, in HSE06's gap of 2.5 eV, has no level in the gap.", "At a charge of 0, it has 4 Se at 2.25 to 2.28 Å, where Zn had 4 Se at 2.46 Å.", "At a charge of +2 it can rearrange, but the best such structure that was found misses being stable by 0.13 eV where it comes nearest: it has 4 Se at 2.15 to 2.30 Å, where Zn had 4 Se at 2.46 Å, and lies 0.4 Å off the site, and 2 Se atoms have moved 0.8 Å off their sites, and two Se have formed a bond of 2.38 Å.", "The defect's own relaxation in DD-RSH-CAM gained 0.04 eV at +2 and 0.01 eV at 0."]}, "run_times": ["HSE06 single point, with a search for lower states, in our DFT code (64 atoms): 235 s on 8 vCPUs (AMD EPYC).", "HSE06 relaxation, with a search for lower states, in our DFT code, 3 runs (64 atoms): 91 to 297 s each on 8 vCPUs (AMD EPYC, Intel Xeon).", "HSE06 band edges of the host in our DFT code (16 atoms): 20 s on 16 vCPUs (AMD EPYC).", "HSE06 relaxation of the host's own cell in our DFT code (16 atoms): 105 s on 8 vCPUs (Intel Xeon).", "HSE06 band edges of the host in our DFT code (16 atoms): 64 s on 8 vCPUs (AMD EPYC).", "DD-RSH-CAM single point, with a search for lower states, in our DFT code (64 atoms): 280 s on 8 vCPUs (AMD EPYC).", "DD-RSH-CAM relaxation, with a search for lower states, in our DFT code, 3 runs (64 atoms): 210 to 442 s each on 8 vCPUs (AMD EPYC).", "DD-RSH-CAM band edges of the host in our DFT code (16 atoms): 48 s on 16 vCPUs (AMD EPYC).", "DD-RSH-CAM relaxation of the host's own cell in our DFT code (16 atoms): 224 s on 8 vCPUs (Intel Xeon).", "DD-RSH-CAM band edges of the host in our DFT code (16 atoms): 260 s on 8 vCPUs (Intel Xeon).", "HSE06 single point of a reference in our DFT code, 2 runs (2 atoms): 12 to 15 s each on 8 vCPUs (AMD EPYC).", "r²SCAN single point, with a search for lower states, in our DFT code, 2 runs (64 atoms): 57 to 65 s each on 8 vCPUs (AMD EPYC).", "r²SCAN single point of a reference in our DFT code, 2 runs (2 atoms): 4 to 11 s each on 8 vCPUs (AMD EPYC, Intel Xeon)."]}